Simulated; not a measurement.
{"formula": "C30H38O6", "space_group": "P-1", "property": "refractive index and optical absorption", "method": {"name": "r²SCAN+rVV10 by independent particles, moved to HSE06's gap, without excitons, local fields, phonons or spin–orbit coupling", "program": "dft", "known_error": "In our tests on three crystals of molecules or rare-gas atoms the refractive index was 6 to 9% too high, partly because their relaxed cells are denser than the measured ones."}, "notes": ["Local fields, which are strong in a molecule or a molecular ion, would lower the index most along its bonds, and can halve the birefringence, though they hardly changed a carbonate's.", "The onsets rest on HSE06's gap, which is too narrow in such crystals, and leave out excitons, which lower a real edge and so take back much of that error, or reverse it. In our two tests, that gap lay 0.3 and 0.4 eV above the measured edge of absorption.", "Coordinates of k are in the reciprocal axes of the conventional cell.", "The remaining notes are on the crystal's structure and ground state.", "In a crystal of molecules, the gap in r²SCAN+rVV10 was typically 35 to 45% narrower than by G₀W₀ in our tests."], "values": {"refractive_index_at_long_wavelengths": 1.78, "electronic_permittivity": 3.21, "refractive_index_at_589_nm": 1.9, "refractive_index_at_589_nm_by_polarisation": {"at 57° from a": 1.54, "at 33° from a": 1.79, "at 25° from b": 2.37}, "birefringence_at_long_wavelengths": 0.545, "birefringence_at_589_nm": 0.831, "abbe_number": 4.8, "onset_of_direct_absorption_at_1_per_μm_eV": 2.82, "onset_above_band_gap_eV": 0.18, "onset_of_direct_absorption_at_10_per_μm_eV": 2.85, "direct_absorption_at_589_nm_per_μm": 0, "efficiency_of_an_ideal_solar_cell_0.5_μm_thick_by_direct_absorption_percent": 6.2}, "structure": {"cell": {"a": 7.806, "b": 8.133, "c": 10.936, "alpha": 92.77, "beta": 112.13, "gamma": 94.59}, "sites": [["C", "2i", 0.0612, 0.0699, 0.4939], ["C", "2i", 0.0872, 0.2194, 0.5653], ["C", "2i", 0.1446, 0.5567, 0.7023], ["C", "2i", 0.1775, 0.7125, 0.7688], ["C", "2i", 0.2046, 0.3523, 0.5468], ["C", "2i", 0.2238, 0.5352, 0.1789], ["C", "2i", 0.2342, 0.5165, 0.6174], ["C", "2i", 0.2359, 0.2823, 0.037], ["C", "2i", 0.2535, 0.0362, 0.8951], ["C", "2i", 0.3032, 0.832, 0.7507], ["C", "2i", 0.295, 0.7164, 0.2253], ["C", "2i", 0.3084, 0.4625, 0.0864], ["C", "2i", 0.3229, 0.2149, 0.9442], ["C", "2i", 0.3573, 0.6389, 0.5986], ["C", "2i", 0.3919, 0.7941, 0.6642], ["H", "2i", 0.0147, 0.2331, 0.6311], ["H", "2i", 0.0447, 0.4669, 0.7161], ["H", "2i", 0.0719, 0.5224, 0.127], ["H", "2i", 0.0839, 0.2708, 0.9857], ["H", "2i", 0.1039, 0.7403, 0.8324], ["H", "2i", 0.103, 0.0206, 0.8377], ["H", "2i", 0.2188, 0.1555, 0.4167], ["H", "2i", 0.2358, 0.7672, 0.2932], ["H", "2i", 0.2532, 0.4623, 0.2649], ["H", "2i", 0.2654, 0.2074, 0.122], ["H", "2i", 0.2618, 0.7931, 0.1414], ["H", "2i", 0.2854, 0.9579, 0.9782], ["H", "2i", 0.2812, 0.5365, 0.001], ["H", "2i", 0.2936, 0.2889, 0.859], ["H", "2i", 0.427, 0.6098, 0.5327], ["H", "2i", 0.4462, 0.7319, 0.2768], ["H", "2i", 0.46, 0.4723, 0.1375], ["H", "2i", 0.4743, 0.2265, 0.9952], ["H", "2i", 0.486, 0.8899, 0.65], ["O", "2i", 0.1424, 0.0423, 0.4098], ["O", "2i", 0.2855, 0.3277, 0.4677], ["O", "2i", 0.3474, 0.9861, 0.8113]], "relaxed_in": "r²SCAN+rVV10", "starting_structure": "a measured one from the Crystallography Open Database"}, "ground_state": {"method": "r²SCAN+rVV10", "program": "dft", "energy_above_hull_meV_per_atom": 146, "magnetic_order": "none"}, "notes_on_the_results": {"notes": ["Every transition is moved up by 0.65 eV, which makes the least direct gap 2.82 eV, as in HSE06. The band gap in HSE06 is 2.65 eV, and without phonons nothing is absorbed between the two.", "The transition across r²SCAN+rVV10's least direct gap, at a point near k = (0.08, −0.06, 0.4), is weak: its Kane energy 2|p|²/m is 0.25 eV, as a mean over polarisations. The first transition at that point whose mean Kane energy is 1 eV or more lies 0.20 eV higher. But absorption is strong just above that gap, so the transition across the least direct gap doesn't describe the edge.", "Some polarisation reaches 1 per μm at 2.82 eV, and each has done so by 3.27 eV. But they don't all reach it at once until 4.23 eV.", "Up to 10 eV, the mean ε₂, smoothed by 0.1 eV, has 5 peaks, of which the lowest in energy and the most prominent are 5.2 at 3.0 eV, 2.2 at 4.3 eV, 1.7 at 5.1 eV and 1.6 at 6.2 eV.", "The mean indices, the absorption, its onsets and the efficiency are from n and k averaged over the three principal polarisations, whose permittivities are the eigenvalues of the complex tensor. The electronic permittivity is the mean of those eigenvalues in the static limit, and so needn't be the mean index squared.", "Sunlight (AM1.5G) offers 4.5 mA/cm² above the band gap of 2.65 eV, of which a film 500 nm thick on a mirror, with no reflection at its front, absorbs 2.9 by direct transitions. With only the radiative loss of a perfect absorber with that gap, a film's efficiency would be 6.2%.", "At photon energies where a polarisation has a negative ε₁ and an ε₂ under 0.05, it reflects light and hardly absorbs it, so its k counts as zero in the absorption, the onsets and the efficiency.", "The remaining notes are on the crystal's structure and ground state.", "Its volume ends 6% smaller than in the measured structure from which it began. The calculation leaves out thermal and zero-point expansion."]}, "run_times": {"this_property": ["HSE06 single point with band energies (74 atoms, 18 k-points, bands at 8 k-points): 37 s on 32 vCPUs (Intel Xeon).", "r²SCAN+rVV10 single point with independent-particle optics (74 atoms, 32 k-points, 8-point k-mesh for the optics, 262 bands, k·p interpolation between the k-points): 32 s on 16 vCPUs (AMD EPYC).", "r²SCAN+rVV10 single point with independent-particle optics (74 atoms, 32 k-points, 1 k-point for the optics, 93 empty bands): 20 s on 16 vCPUs (AMD EPYC).", "Together these used 34 vCPU-minutes."]}}